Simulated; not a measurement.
{"material": "amorphous In₅₆Ga₂₉Hf₁₅ oxide", "family": "amorphous oxide semiconductors", "design": {"base": "In", "second": "Ga", "second_percent": 29, "third": "Hf", "third_percent": 15, "fourth": null, "fourth_percent": 0}, "nominal_atomic_percent": {"Ga": 11.26, "Hf": 5.83, "In": 21.75, "O": 61.17}, "method": "The learned potential PET-MAD-S 1.6 cooled 6 melts of about 99 atoms (starting temperature 3200 to 3800 K) at 71 to 83 K/ps, with its pressure corrected to DFT's, to 45% of their starting temperature, and then to 300 K in a few ps. r²SCAN+rVV10 then relaxed each glass's atoms and volume at 0 K. Springs kept the hot anions from pairing. So fast a quench leaves more disorder than a real glass has, and the composition may really crystallise or unmix. VASP then calculated the cells in r²SCAN+rVV10 at one k-point, without spin. A cell counts as relaxed if no force is over 0.15 eV/Å. A learned potential proposes how the ions follow a strain or a field, and directions in which it slides are pinned. That can leave one cell's modulus a fifth too high. The moduli are Voigt's averages, an upper bound. Neighbours are counted within 1.32 times the cation's usual distance to its three nearest anions, and their means are over the cations. The mean bond length averages each kind of bond's median. The formation energy is from the elements' crystals and molecules, whose runs had their own cutoff and k-meshes, with no correction. The electrons' responses are plain r²SCAN's. ε∞ is from our DFT code, by perturbation theory on a 3×3×3 mesh, with the cells as VASP had relaxed them. The ions' part of κ is VASP's, with Born charges from a finite field at one k-point. The spectrum is VASP's, of independent electrons on a 3×3×3 mesh, with the empty bands raised by HSE06's shift. Tauc's line is fitted where α is 30,000 to 200,000 per cm, and no gap is given where it ends well below the cells' lowest transitions. The index is at 633 nm, from our DFT code's ε∞, with that spectrum's dispersion.", "check_against_measurements": {"summary": "Against measurements on dense films and bulk glasses of oxides and oxynitrides, this method's mean error, and its root-mean-square error in a change, were: density 1% low and 5% (45 cases); Young's modulus 18% low and 21% (29 cases); index 1% high and 3% (34 cases); dielectric constant κ 3% low and 37% (76 cases); Tauc gap 13% low and 23% (31 cases, and 1 with no value). Over amorphous materials of all sorts, they were 1% high and 2% for 50 bond lengths, and 1% high and 13% for 53 coordination numbers. No formation energy or thermal conductivity was compared. Those cases had ε∞ from VASP's finite field at one k-point, so the index and κ with our DFT code's ε∞ haven't been compared with measurements.", "properties": {"density": {"bar": "met", "least_change_taken_as_resolved": "12%"}, "Young's modulus": {"bar": "missed, with an error in a change of 21% (23% among films), against a bar of 11% and 64% for predicting no change", "least_change_taken_as_resolved": "26%"}, "refractive index": {"bar": "missed, with an error in a change of 4.1% among films, against a bar of 3.5% and 19% for predicting no change", "least_change_taken_as_resolved": "7%"}, "dielectric constant κ": {"bar": "missed, with an error in a change of 37% (45% among films), against a bar of 15% and 90% for predicting no change", "least_change_taken_as_resolved": "57%"}, "mean bond length": {"bar": "missed, with an error in a change of 2.7% among films, against a bar of 2% and 22% for predicting no change", "least_change_taken_as_resolved": "4%"}, "mean coordination number": {"bar": "missed, with an error in a change of 13% (15% among films), against a bar of 10% and 69% for predicting no change", "least_change_taken_as_resolved": "17%"}}}, "density_g_per_cm3": {"mean": 6.943, "standard_error": 0.039, "cells": 6}, "youngs_modulus_gpa": {"mean": 117.517, "standard_error": 4.439, "cells": 6}, "refractive_index": {"mean": 2.097, "standard_error": 0.004, "cells": 4}, "static_dielectric_constant": {"mean": 16.956, "standard_error": 0.39, "cells": 4}, "mean_coordination": {"mean": 5.472, "standard_error": 0.053, "cells": 6}, "mean_bond_length_angstrom": {"mean": 2.086, "standard_error": 0.004, "cells": 6}, "formation_energy_ev_per_atom": {"mean": -2.176, "standard_error": 0.012, "cells": 6}, "reuss_lower_bound_on_youngs_modulus_gpa": 106.596, "neighbours": {"Ga": {"O": {"number": 4.567, "median_distance_angstrom": 1.893}}, "Hf": {"O": {"number": 6.457, "median_distance_angstrom": 2.111}}, "In": {"O": {"number": 5.674, "median_distance_angstrom": 2.158}}, "O": {"Ga": {"number": 0.841, "median_distance_angstrom": 1.893}, "Hf": {"number": 0.621, "median_distance_angstrom": 2.111}, "In": {"number": 2.011, "median_distance_angstrom": 2.158}}}, "notes_on_the_results": {"remarks": ["HSE06's highest filled and lowest empty levels at Γ, which may be a defect's, lie 2.93, 2.93, 2.88, 2.77 eV apart in the cells. It puts the six levels on each side of the gap 1.10 eV further apart, on average, than r²SCAN does.", "No Tauc gap is given, since the fitted line ends below the cells' lowest transitions.", "The cells' own indices are 2.098, 2.099, 2.106, 2.085, and those cells' mean density is 6.952 g/cm³."]}, "run_times": ["r²SCAN response to a field in our DFT code, 4 runs (98 to 103 atoms): 29 to 38 s each on one H100."]}